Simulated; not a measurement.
{"formula": "SiC", "space_group": "P6_3mc", "property": "surface energy and band edges", "of": {"face": "(1 0 -1 0)", "termination": "SiC (out of Si5C5), with Si4C4 (out of Si5C5) at 0.89 Å and Si6C6 at 1.78 Å beneath it as cut"}, "method": {"name": "r²SCAN on a slab, with HSE06 for the band edges that are marked so", "program": "dft", "known_error": "In our tests on ten faces, ionisation energies were on average 0.4 eV off in HSE06 and 0.8 in r²SCAN, and up to 1.1 and 1.7 too low (MgO), and seven faces' affinities 0.3 and 0.4 eV off on average, and up to 0.9 and 1.2; the surface energy is untested."}, "notes": ["The band edges given are the crystal's own.", "Broken Si–C bonds may be left dangling, and a face that rebonds can have a far lower energy and other band edges.", "The surface stress is rough: in our test on one face of a metal, it went from 0.8 to 1.9 N/m with the mesh and the thickness.", "The cut isn't flat, but goes round some atoms.", "The cut breaks 12.9 Si–C (1.88 to 1.89 Å) bonds per nm², for the two new faces together.", "The slab is bare and stoichiometric. A learned potential (PET-OMat) chose its cut and starting positions, from which r²SCAN relaxed it, with its middle held. A reconstruction may have been missed.", "The remaining notes are on the crystal's structure and ground state.", "The gap in r²SCAN is typically 20 to 30% too narrow, by our tests."], "caution": "Some of these results are doubtful; see the notes after them.", "values": {"surface_energy_J_per_m2": 3.53, "ionisation_energy_eV": 5.88, "electron_affinity_eV": 3.54, "ionisation_energy_hse06_eV": 6.18, "electron_affinity_hse06_eV": 3.31, "work_function_eV": 4.77, "gap_at_face_eV": 0.0, "tensile_surface_stress_averaged_over_directions_N_per_m": -0.5, "outer_atoms_move_out_from_slab_middle_A": {"Si": -0.2, "C": -0.16}}, "measured": ["Measured on SiC (6H, P63mc): electron affinity 3.45 eV.", "Measured on SiC (4H, P63mc): electron affinity 3.1 eV.", "Measured on SiC (phase not stated): electron affinity 4 eV.", "Measured on SiC (cubic, F-43m): ionisation energy 7 eV (photoemission threshold).", "Measured on SiC (phase not stated): ionisation energy 6.46 eV (p-type; sum of electron affinity and band gap).", "Measured on SiC (phase not stated): ionisation energy 6.5 eV (approximate value).", "Measured on SiC (phase not stated): mean surface energy 2.8 J/m² (ceramic).", "Measured on SiC (hexagonal, P63mc): mean surface energy 3 J/m².", "Measured on SiC (hexagonal (listed as wurtzite), P63mc): work function 4.4 eV.", "Measured on SiC (phase not stated): work function 3.5 eV (apparent (Richardson) work function, thermionic emission).", "Measured on SiC (phase not stated): work function 4.4 eV."], "structure": {"cell": {"a": 3.078, "c": 40.289}, "sites": [["Si", "2a", 0, 0, 0], ["Si", "2a", 0, 0, 0.125], ["Si", "2a", 0, 0, 0.2501], ["Si", "2b", "1/3", "2/3", 0.0625], ["Si", "2b", "1/3", "2/3", 0.3125], ["Si", "2b", "1/3", "2/3", 0.4376], ["Si", "2b", "1/3", "2/3", 0.6876], ["Si", "2b", "1/3", "2/3", 0.8751], ["C", "2a", 0, 0, 0.0469], ["C", "2a", 0, 0, 0.1719], ["C", "2a", 0, 0, 0.297], ["C", "2b", "1/3", "2/3", 0.1095], ["C", "2b", "1/3", "2/3", 0.3594], ["C", "2b", "1/3", "2/3", 0.4844], ["C", "2b", "1/3", "2/3", 0.7346], ["C", "2b", "1/3", "2/3", 0.9221]], "relaxed_in": "r²SCAN", "starting_structure": "a calculated one from the Materials Project", "slab": {"atoms": 192, "thickness_A": 16.0, "surface_cell": {"a": 3.08, "b": 40.29, "gamma": 90.0}}}, "ground_state": {"method": "r²SCAN", "program": "dft", "energy_above_hull_meV_per_atom": 0, "magnetic_order": "none"}, "notes_on_the_results": {"notes": ["The face has states of its own at the Fermi level. Moments or a larger reconstruction could open a gap and lower the energy.", "HSE06 was run on a mesh that is coarse for a slab with no gap, so its band edges are less sure.", "The surface stress isn't converged with thickness: a thinner slab gives -0.2 N/m.", "The remaining notes are on the crystal's structure and ground state.", "One structure of this formula that might lie lower, SiC (a second form in space group R3m, with 98 atoms in its primitive cell), went uncalculated, so the energy above the hull may be too low."]}, "run_times": {"this_property": ["The learned potential PET-OMat, first guess at the structure, which DFT may not use (32 atoms): 14 s on 4 vCPUs (AMD EPYC).", "The learned potential PET-OMat, screening and relaxations of candidate slabs, 5 runs: from 88 s (at most 128 atoms, 1 face) to 5.0 min (at most 200 atoms, 1 face) on 16 vCPUs, summing to 16 min.", "r²SCAN relaxation in a fixed cell, 9 runs (cell with vacuum): from 1.8 min (128 atoms, 6 k-points, 7 steps) to 9.8 min (192 atoms, 12 k-points, 7 steps) on 16 vCPUs (AMD EPYC), summing to 41 min.", "r²SCAN single point, 23 runs: from 23 s (64 atoms, 49 k-points, cell with vacuum) to 16 min (192 atoms, 36 k-points, cell with vacuum) on 16 vCPUs (AMD EPYC), summing to 1.8 h.", "r²SCAN single point, 3 runs (32 atoms): from 15 s (49 k-points) to 35 s (70 k-points) on 4 vCPUs (AMD EPYC), summing to 83 s.", "HSE06 single point (32 atoms, 64 k-points): 35 s on 16 vCPUs (AMD EPYC).", "r²SCAN single point with band energies, 2 runs (32 atoms, bands at 1 k-point): 16 s (64 k-points) and 16 s (49 k-points) on 4 vCPUs (AMD EPYC).", "HSE06 single point, 3 runs (128 atoms, 7 k-points, cell with vacuum): 1.8 to 6.6 h each on 32 vCPUs (AMD EPYC), summing to 13 h.", "HSE06 single point, with its SCF unconverged, 2 runs (128 atoms, 7 k-points, cell with vacuum): 17 to 24 min each on 32 vCPUs (AMD EPYC).", "Together these used 487 vCPU-hours.", "These runs were for 6 cuts of its faces together."]}}